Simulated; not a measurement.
{"formula": "Cu2TiS4", "space_group": "Imma", "property": "plasma frequency and Fermi velocity", "method": {"name": "r²SCAN", "program": "The DFT code and BoltzTraP2 26.3.1", "known_error": "In our tests on 28 metals, its plasma frequencies missed the measured ones by 13% in the median and were mostly too high, most of all in the magnets Fe and FeSn, at 1.7 and 2.6 times the measured."}, "notes": ["BoltzTraP2 interpolated the bands from 369 irreducible k-points. The sums over the Fermi surface are at 300 K, without spin–orbit coupling. The plasma frequency is Drude's, unscreened. All electrons are taken to have one mean free path λ, which isn't calculated. Correlations that make electrons heavier are left out.", "The remaining notes are on the crystal's structure and ground state.", "r²SCAN puts Cu's and Ag's filled d levels too high, so such a compound's gap is typically 0.6 to 1.1 eV too narrow, and can close."], "caution": "Some of these results are doubtful; see the notes after them.", "values": {"plasma_frequency_eV": 1.1, "rms_fermi_velocity_1e5_m_per_s": 2.15, "resistivity_times_mean_free_path_1e-16_ohm_m2": 94.1, "lowest_plasma_frequency_eV": 0.72, "highest_plasma_frequency_eV": 1.48, "resistivity_times_mean_free_path_along_best_axis_1e-16_ohm_m2": 55.9, "resistivity_times_mean_free_path_along_worst_axis_1e-16_ohm_m2": 221}, "structure": {"cell": {"a": 6.658, "b": 6.868, "c": 10.884}, "sites": [["Cu", "4a", 0, 0, 0], ["Cu", "4e", 0, 0.25, 0.6007], ["Ti", "4c", 0.25, 0.25, 0.25], ["S", "8h", 0, 0.0055, 0.2667], ["S", "8i", 0.2227, 0.25, 0.0186]], "relaxed_in": "r²SCAN", "starting_structure": "a calculated one from the Alexandria database"}, "ground_state": {"method": "r²SCAN", "program": "dft", "energy_above_hull_meV_per_atom": 46, "magnetic_order": "none"}, "notes_on_the_results": {"notes": ["The plasma frequency is 1.48 eV along a, 0.96 along b and 0.72 along c, with a root mean square of 1.10. On their own k-mesh, these sums have 0.18 states per eV and atom at the Fermi level.", "The resistivity times λ is 55.9 × 10⁻¹⁶ Ω m² along a, 106 along b and 221 along c, with a harmonic mean of 94.1.", "In this method it has few carriers, whose number rests on a slight overlap of the bands, so these figures are only rough."]}, "run_times": {"this_property": ["r²SCAN single point with band energies, 5 runs (14 atoms, 180 k-points): from 10 s (bands at 58 k-points) to 26 s (bands at 320 k-points) on 16 vCPUs (AMD EPYC), summing to 91 s.", "BoltzTraP2, band interpolation and Boltzmann transport, 3 runs (14 atoms, 7 bands): from 2 s (58 irreducible k-points) to 3 s (369 irreducible k-points) on 4 vCPUs (AMD EPYC), summing to 7 s.", "Together these used 25 vCPU-minutes."]}}